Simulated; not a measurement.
{"formula": "TlCa3Fe2O8", "space_group": "Pmm2", "property": "relaxed structure and formation energy", "method": {"name": "r²SCAN+U (U = 2.5 eV on Fe)", "program": "dft", "known_error": "On oxides and halides with a U in our tests, it missed measured formation enthalpies by 0.03 eV per atom and volumes by 1% on average. Its competing phases and elements may have used any of our builds. Put on one zero, their energies agreed within 0.13 meV per atom in nine of ten, but about one magnetic run in fifty ended in another state."}, "notes": ["A learned potential took the relaxation's first steps, and DFT finished it. No distortion of lower symmetry was looked for, except any that an order of spins or orbitals brings, so the crystal may be unstable against one.", "The values with spin–orbit coupling rest on a further run, with no atom moved and the spins started along c. All the others leave it out.", "The hull is built from a list of measured and predicted phases of these elements, in the same method. Most of those were relaxed by a learned potential and then loosely by DFT, which in a few left the potential's cell as it was.", "The energies of the metals with a U, and of O₂, F₂ and Cl₂, each have a shift that is fitted to measured formation enthalpies.", "The states at the Fermi level are averaged over about 0.1 eV.", "A label such as Ca1 counts that element's sites, in the structure's order.", "The formation energy is relative to hcp Tl, fcc Ca, Fe's fitted energy and O₂'s fitted energy.", "Our list of phases has no other structure of this formula, so none was compared.", "r²SCAN+U can choose the wrong magnetic order, or give one to a crystal that really has none."], "caution": "Some of these results are doubtful; see the notes after them.", "structure": {"cell": {"a": 3.738, "b": 12.274, "c": 3.745}, "sites": [["Tl", "1a", 0, 0, 0], ["Ca", "1d", 0.5, 0.5, 0.4352], ["Ca", "2h", 0.5, 0.1987, 0.4475], ["Fe", "2g", 0, 0.3427, 0.9376], ["O", "1b", 0, 0.5, 0.9355], ["O", "1c", 0.5, 0, 0.3873], ["O", "2g", 0, 0.1663, 0.9087], ["O", "2g", 0, 0.3349, 0.4367], ["O", "2h", 0.5, 0.3347, 0.94]], "relaxed_in": "r²SCAN+U (U = 2.5 eV on Fe)", "before_relaxation": {"source": "a calculated one, made by putting other elements into a structure from the Materials Project or the Crystallography Open Database and relaxing it with the learned potential PET-OMat", "space_group": "Pmm2", "cell": {"a": 3.811, "b": 12.189, "c": 3.836}, "sites": [["Tl", "1a", 0, 0, 0], ["Ca", "1d", 0.5, 0.5, 0.3825], ["Ca", "2h", 0.5, 0.2011, 0.4329], ["Fe", "2g", 0, 0.3404, 0.9106], ["O", "1b", 0, 0.5, 0.9163], ["O", "1c", 0.5, 0, 0.3503], ["O", "2g", 0, 0.1666, 0.8541], ["O", "2g", 0, 0.3352, 0.4098], ["O", "2h", 0.5, 0.3337, 0.9201]]}}, "values": {"formation_energy_eV_per_atom": -2.176, "energy_above_hull_meV_per_atom": 42, "band_gap_eV": 0.0, "states_at_fermi_level_per_eV_per_atom": 0.1, "unenhanced_sommerfeld_coefficient_mJ_per_K2_per_mol_of_atoms": 0.23, "density_g_per_cm3": 5.45, "volume_Å3_per_atom": 12.27, "magnetic_order": "antiferromagnetic", "kind_of_order_is_decided_in_this_method": true, "net_moment_μB_per_formula_unit": 0.0, "formation_energy_with_spin_orbit_eV_per_atom": -2.17, "band_gap_with_spin_orbit_eV": 0.0, "states_at_fermi_level_with_spin_orbit_per_eV_per_atom": 0.1, "dimensions_of_bonding": 3, "is_polar": true, "nearest_neighbours_Å": {"Fe–O": 1.87, "Tl–O": 2.07, "Ca–O": 2.45}, "neighbours": {"Tl": "6 O (2 at 2.07, 2 at 2.37 and 2 at 2.96 Å, the nearest two 161° apart)", "Ca1": "12 O at 2.64 to 2.77 Å [CaO₁₂ cuboctahedron]", "Ca2": "9 O at 2.45 to 2.78 Å", "Fe": "6 O (5 at 1.87 to 1.93 and 1 at 2.17 Å) [FeO₆ octahedron, uneven bonds, angles 84 to 93°]", "O1, O4 and O5": "2 Fe at 1.87 to 1.93 Å (174 to 180° apart) and 4 Ca at 2.49 to 2.77 Å", "O2": "4 Tl (2 at 2.37 and 2 at 2.96 Å) and 2 Ca at 2.45 Å", "O3": "1 Tl at 2.07 Å, 1 Fe at 2.17 Å (Tl–O–Fe 168°) and 4 Ca (2 at 2.58 and 2 at 2.78 Å)"}, "shortest_distances_of_other_pairs_Å": {"Ca–Fe": 3.16, "Tl–Ca": 3.5, "Ca–Ca": 3.7, "Tl–Tl": 3.74, "Fe–Fe": 3.74}, "lowest_mixture_of_other_formulas": [{"formula": "CaFeO3", "space_group": "Pnma", "share_of_atoms": 0.357, "formation_energy_eV_per_atom": -2.231, "structure_is_from": "the Materials Project"}, {"formula": "Ca2Fe2O5", "space_group": "Pnma", "share_of_atoms": 0.321, "formation_energy_eV_per_atom": -2.452, "structure_is_from": "the Materials Project"}, {"formula": "Tl2Ca2O5", "space_group": "Cmc2_1", "share_of_atoms": 0.321, "formation_energy_eV_per_atom": -1.969, "structure_is_from": "the Materials Project"}], "energy_above_that_mixture_meV_per_atom": 42}, "notes_on_the_results": {"notes": ["Through its 6 O, Tl shares edges with 4 Tl and 8 Ca, and corners with 4 Tl (Tl–O–Tl 167°) and 2 Fe. Through its 12 O, Ca1 shares faces with 6 Ca and 8 Fe, and corners with 12 Ca. Through its 9 O, Ca2 shares faces with 5 Ca and 4 Fe, edges with 4 Tl, and corners with 9 Ca. Through its 6 O, Fe shares faces with 8 Ca, and corners with 1 Tl and 5 Fe (Fe–O–Fe 174 to 180°).", "Occupations of the d shells' natural orbitals, out of 1 for each spin, with U = 2.5 eV on Fe: Fe, majority 1.00 × 3, 0.97, 0.86 and minority 0.29 × 2, 0.15, 0.14 × 2.", "The electrons with a U may settle in several states, and this is the lowest that a search found in this cell.", "The crystal comes out as a metal with its U, which suits insulators: a U favours moments, and an order of charges or orbitals that would open a gap can be missed."]}, "run_times": {"relaxation_and_ground_state": ["r²SCAN+U single point, 9 runs (14 atoms, spin-polarised): from 19 s (32 k-points, light settings) to 64 s (112 k-points, light settings) on 4 vCPUs (Intel Xeon), summing to 5.0 min.", "r²SCAN+U single point, 16 runs (spin-polarised): from 8 s (28 atoms, 56 k-points, light settings) to 40 s (28 atoms, 64 k-points, light settings) on 16 vCPUs, summing to 6.3 min.", "r²SCAN+U search for the lowest filling of the orbitals, 2 runs (14 atoms, 18 k-points, spin-polarised, light settings): 29 to 58 s each on 4 vCPUs (Intel Xeon).", "r²SCAN+U relaxation, 2 runs (14 atoms, 200 k-points, spin-polarised): 54 s (7 steps) and 59 s (6 steps) on 16 vCPUs (Intel Xeon).", "r²SCAN+U single point (14 atoms, 112 k-points, light settings): 49 s on 4 vCPUs (Intel Xeon).", "r²SCAN+U single point with band energies (14 atoms, 540 k-points, bands at 360 k-points, spin-polarised): 90 s on 16 vCPUs (Intel Xeon).", "r²SCAN+U single point with density of states (14 atoms, 120 k-points, 960-point k-mesh for the density of states, spin-polarised): 55 s on 16 vCPUs (Intel Xeon).", "r²SCAN+U+SOC single point with density of states (14 atoms, 120 k-points, 960-point k-mesh for the density of states): 2.6 min on 16 vCPUs (Intel Xeon).", "Together these used 4.0 vCPU-hours."]}}